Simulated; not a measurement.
{"material": "amorphous Al₄₅Ti₃₀Hf₂₅ oxide", "nominal_atomic_percent": {"Al": 16.22, "Hf": 9.01, "O": 63.96, "Ti": 10.81}, "how_its_cells_were_made": "The learned potential PET-MAD-S 1.6 cooled 6 melts of about 99 atoms (starting temperature 3900 to 4400 K) at 85 to 98 K/ps, with its pressure corrected to DFT's, to 45% of their starting temperature, and then to 300 K in a few ps. VASP, in r²SCAN+rVV10 without spin, then relaxed each glass's atoms and volume at 0 K. Springs kept the hot anions from pairing. So fast a quench leaves more disorder than a real glass has, and the composition may really crystallise or unmix.", "cell": "Number 2 of 6. One cell's values scatter about the glass's.", "atoms_in_the_cell": {"Al": 16, "Hf": 9, "O": 64, "Ti": 11}, "structure": {"method": "A learned potential's quench, last relaxed in r²SCAN+rVV10 by our DFT code.", "cubic_cell_side_angstrom": 10.466, "positions_angstrom": {"Al": [[8.86, 4.4, 1.94], [8.02, 9.31, 0.67], [8.42, 7.16, 2.63], [6.98, 4.38, 10.16], [10.44, 9.3, 4.13], [8.86, 1.55, 9.59], [3.69, 7.72, 0.13], [10.1, 0.45, 1.89], [3.15, 0.21, 0.93], [9.13, 0.41, 6.45], [7.39, 7.27, 8.81], [8.46, 4.33, 5.99], [2.64, 4.01, 3.79], [5.18, 5.38, 7.9], [1.42, 2.31, 0.31], [2.13, 5.51, 8.93]], "Hf": [[0.72, 8.03, 0.7], [5.6, 10.26, 9.24], [0.41, 7.82, 7.75], [6.37, 2.33, 7.48], [3.29, 8.96, 3.85], [0.46, 6.15, 4.19], [5.54, 5.87, 2.08], [10.34, 2.51, 3.85], [9.78, 4.53, 9.29]], "O": [[9.01, 7.9, 1.1], [0.42, 9.39, 2.11], [9.23, 5.67, 3.1], [9.1, 3.63, 7.51], [8.77, 7.81, 7.78], [0.4, 9.06, 9.42], [3.59, 0.11, 2.64], [1.67, 2.95, 5.19], [4.02, 8.79, 9.23], [2.35, 6.53, 0.04], [9.88, 1.83, 5.79], [8.28, 3.18, 10.12], [10.46, 6.79, 6.07], [2.43, 6.99, 7.83], [9.3, 7.92, 3.99], [5.33, 9.85, 4.13], [7.08, 8.87, 9.7], [8.05, 5.72, 9.42], [9.89, 9.4, 5.93], [7.03, 3.32, 5.73], [10.07, 4.27, 5.21], [3.75, 2.71, 4.19], [7.07, 9.92, 1.99], [1.85, 0.57, 10.15], [9.62, 0.56, 8.16], [3.77, 4.78, 8.79], [5.32, 4.81, 3.89], [2.8, 0.12, 5.17], [1.78, 1.69, 7.34], [8.76, 2.99, 2.92], [2.47, 5.55, 4.73], [0.29, 6.38, 9.2], [7.39, 0.69, 6.31], [0.68, 1.85, 1.87], [10.23, 4.61, 0.82], [3.27, 4.76, 2.22], [4.97, 1.88, 6.08], [9.03, 0.34, 0.48], [1.02, 4.2, 3.06], [1.04, 6.68, 2.21], [5.36, 3.95, 0.42], [7.88, 5.95, 5.85], [3.96, 7.96, 5.7], [6.75, 7.16, 2.87], [2.01, 4.0, 10.29], [1.88, 9.46, 7.46], [7.32, 5.02, 1.37], [4.14, 7.2, 3.27], [3.21, 2.11, 0.76], [7.19, 1.1, 8.92], [5.84, 6.94, 8.11], [4.93, 0.11, 0.59], [4.98, 9.9, 7.29], [7.02, 8.53, 5.77], [4.68, 5.11, 6.27], [2.68, 8.87, 1.01], [1.07, 4.41, 7.9], [4.74, 1.84, 8.83], [9.84, 0.47, 3.65], [6.1, 1.95, 3.16], [6.29, 4.09, 8.42], [0.1, 2.31, 9.55], [1.46, 8.29, 4.28], [5.11, 6.88, 0.49]], "Ti": [[1.7, 5.11, 1.4], [4.05, 3.22, 9.97], [8.58, 7.56, 5.88], [5.58, 3.08, 4.47], [0.5, 3.13, 6.73], [4.18, 6.21, 4.95], [6.06, 9.97, 5.79], [5.6, 0.32, 2.51], [3.05, 1.69, 5.79], [3.45, 8.51, 7.47], [0.98, 0.36, 8.58]]}}, "density": {"method": "The volume that VASP's r²SCAN+rVV10 gave after the learned potential's quench.", "known_error": "It was 4% from the measured density (root mean square) in 45 oxide glasses and dense films.", "g_per_cm3": 5.2}, "thermal_conductivity": {"method": "Calculated by the harmonic theory of Allen and Feldman, in r²SCAN+rVV10 without spin, by our plane-wave PAW DFT code. That relaxed the cell's atoms again at its volume, to 0.003 eV/Å, and found its force constants by perturbation theory, at 500 eV and Γ. They were interpolated to 4×4×4 wavevectors, with the long-ranged forces of the Born charges. A mode's diffusivity sums its couplings to the others by the heat flux, and we gave that sum's delta function a Gaussian's standard deviation of 1.3 meV, which is four spacings of the lower half of the modes. The modes have Bose–Einstein statistics, and the structure is frozen at every temperature. Anharmonicity, the long free paths of sound waves, any electrons' heat and a film's interfaces are left out.", "known_error": "It usually reads low, and it failed its check on films. For about 55 bulk oxide glasses at room temperature, it gave a median 0.8 of the measured value, and 0.65 to 1.1 for eight in ten. About a quarter of those were measured as diffusivities, which we multiplied by our own heat capacities. For 19 oxide and nitride films the median was 0.8 too, but that range was 0.5 to 1.6, and it predicted the changes between one laboratory's films no better than assuming none. In–Zn and In–Ga–Zn oxides read 0.45 to 0.75, and no oxide of Hf or Zr could be checked. Other temperatures are nearly unchecked, and the cold values can be much lower still, as Si₃N₄'s was at 100 K.", "at_300_k_w_per_m_k": 0.992, "along_x_y_and_z_at_300_k_w_per_m_k": [0.936, 1.04, 1.0], "by_temperature_w_per_m_k": {"100 K": 0.399, "150 K": 0.609, "200 K": 0.775, "250 K": 0.899, "300 K": 0.992, "400 K": 1.11, "500 K": 1.18, "600 K": 1.22}}, "dielectric_response": {"method": "Perturbation theory in r²SCAN+rVV10 by our DFT code, on a shifted 2×2×2 mesh, with the ions' part from the harmonic modes at Γ. One soft mode can dominate that part in a cell.", "known_error": "These weren't themselves checked against measurements. In 356 oxide cells both constants were a median 2% above those of a method in VASP, whose static constant erred by about 25% against measured oxides. That one was 1.6 to 1.8 times too high for five of nine films with much La or Zr, and only 0.4 to 0.6 of the four highest measured constants, those of Nb₂O₅, SrTa₂O₆, LaLuO₃ and a bismuth borate.", "electronic_dielectric_constant": 4.01, "static_dielectric_constant": 14.9, "mean_born_charges_e": {"Al": 3.02, "Hf": 4.97, "O": -2.24, "Ti": 4.55}}, "run_times": ["r²SCAN+rVV10 relaxation, perturbation theory with a field and Allen–Feldman sums in our DFT code (100 atoms): 583 s on 16 vCPUs (AMD EPYC)."]}